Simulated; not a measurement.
{"formula": "CaCuSi4O10", "space_group": "P4/ncc", "property": "surface energy and band edges", "of": {"face": "(0 0 1)", "termination": "half a plane of Ca, with CuO4 at 1.24 Å beneath it as cut"}, "method": {"name": "r²SCAN on a slab, with HSE06 for the band edges that are marked so", "program": "dft", "known_error": "Magnets with a gap are untested, and on ten faces of other crystals ionisation energies were on average 0.8 eV too low in r²SCAN and 0.4 eV off in HSE06, and up to 1.7 and 1.1 too low."}, "notes": ["The slab was started in the crystal's magnetic order, and no other was tried at the face.", "The moments are sizes, for each element's outermost atoms, however deep those lie. Each is within a sphere whose radius is about 0.4 of its atom's shortest bond, so a change in that bond at the face changes the value by that alone.", "The cut leaves half of one plane on each side, and a face that ends in a whole plane can have very different values.", "The cut breaks 15.0 Ca–O (2.37 to 2.64 Å) bonds per nm², for the two new faces together.", "The slab's atoms weren't shaken in DFT, so any distortion that orders the orbitals at the face may have been missed. In our tests with a U on six faces whose ions have a choice of orbitals, shaking lowered two surface energies, by 12 and 23%.", "The slab is bare and stoichiometric. A learned potential (PET-OMat) chose its cut and starting positions, from which r²SCAN relaxed it, with its middle held. A reconstruction may have been missed.", "The remaining notes are on the crystal's structure and ground state.", "r²SCAN can choose the wrong magnetic order, or give one to a crystal that really has none."], "caution": "The crystal's structure or ground state is in some doubt; see the notes after the results.", "structure": {"origin_choice": 2, "cell": {"a": 7.306, "c": 15.155}, "sites": [["Ca", "4b", 0.75, 0.25, 0], ["Cu", "4c", 0.25, 0.25, 0.082], ["Si", "16g", 0.0022, 0.0731, 0.3531], ["O", "8f", 0.5391, 0.4609, 0.25], ["O", "16g", 0.003, 0.7072, 0.6258], ["O", "16g", 0.0068, 0.1486, 0.0816]], "relaxed_in": "r²SCAN", "starting_structure": "a measured one from the Crystallography Open Database", "slab": {"atoms": 128, "thickness_A": 30.3, "surface_cell": {"a": 7.31, "b": 7.31, "gamma": 90.0}}}, "values": {"surface_energy_J_per_m2": 0.77, "ionisation_energy_eV": 4.75, "electron_affinity_eV": 2.59, "ionisation_energy_hse06_eV": 5.96, "electron_affinity_hse06_eV": 1.27, "gap_at_face_eV": 2.15, "tensile_surface_stress_averaged_over_directions_N_per_m": -1.6, "outer_atoms_move_out_from_slab_middle_A": {"Ca": -0.63}, "moment_within_spheres_of_topmost_atoms_μB": {"Cu": 0.7}, "their_moment_within_spheres_in_the_crystal_μB": {"Cu": 0.71}}, "ground_state": {"method": "r²SCAN", "program": "dft", "energy_above_hull_meV_per_atom": 12, "magnetic_order": "ferromagnetic", "kind_of_order_is_decided_in_this_method": false}, "notes_on_the_results": {"notes": ["The remaining notes are on the crystal's structure and ground state.", "The magnetic order is undecided, since the lowest states are too close to rank with confidence.", "Without a U, the gap in r²SCAN of a compound with moments on an open d shell can be several times too narrow."]}, "run_times": {"this_property": ["The learned potential PET-OMat, first guess at the structure, which DFT may not use (64 atoms): 12 s on 4 vCPUs (AMD EPYC).", "The learned potential PET-OMat, screening and relaxations of candidate slabs, 6 runs: from 10 s (at most 96 atoms) to 35 min (at most 200 atoms, 9 faces) on 16 vCPUs, summing to 57 min.", "r²SCAN relaxation in a fixed cell, 9 runs (spin-polarised, cell with vacuum): from 41 s (64 atoms, 9 k-points, 5 steps) to 39 min (192 atoms, 15 k-points, 20 steps) on 16 vCPUs, summing to 90 min.", "r²SCAN single point, 14 runs (spin-polarised): from 16 s (64 atoms, 18 k-points) to 25 min (192 atoms, 32 k-points, cell with vacuum) on 16 vCPUs, summing to 66 min.", "r²SCAN single point with band energies, 5 runs (spin-polarised): from 11 s (64 atoms, 8 k-points, bands at 1 k-point) to 22 min (192 atoms, 32 k-points, bands at 17 k-points, cell with vacuum) on 16 vCPUs, summing to 46 min.", "HSE06 single point with band energies (64 atoms, 8 k-points, bands at 1 k-point, spin-polarised): 50 s on 32 vCPUs (Intel Xeon).", "HSE06 single point, 2 runs (spin-polarised, cell with vacuum): 2.3 min (64 atoms, 4 k-points) and 11 min (128 atoms, 3 k-points) on 16 vCPUs (AMD EPYC).", "Together these used 73 vCPU-hours.", "These runs were for 4 cuts of its faces together."]}}